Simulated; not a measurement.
{"formula": "LiSrCeS3", "space_group": "Pnma", "property": "electric field gradients and quadrupole couplings", "method": {"name": "r²SCAN", "program": "dft", "known_error": "In our tests on 74 crystals, none a known magnet or with a U, 83 quadrupole couplings lay typically 10% from the measured ones, but small ones can be far off, and in four salts with nearly degenerate d orbitals Fe's Mössbauer splittings were mostly 1.6 to 3 times too large."}, "notes": ["The gradients are for atoms at rest. Vzz is the tensor's principal value of largest size. A coupling is the size of eQVzz/h, for the isotope's tabulated quadrupole moment Q (Stone, IAEA, INDC(NDS)-0833, 2021). A site's number counts its element's sites in the structure's order.", "Spin–orbit coupling is left out, which can move the gradients at and beside Ce. In our tests it moved some heavy elements' by next to nothing, and Bi's in Bi₂Se₃ by over half.", "The gradients are those of the magnetic state, whose order, uneven filling of the orbitals or slight distortion can give a site a gradient or an asymmetry that the structure's symmetry forbids. Where it makes a site's atoms differ, the largest is given. An NQR line leaves out the hyperfine field of that order, which would split it.", "The remaining notes are on the crystal's structure and ground state.", "r²SCAN leaves the 4f electron of trivalent Ce at the Fermi level, which can make an insulator a metal. A partly filled 4f shell has several states in r²SCAN, and a calculation can end in one that is up to 0.1 eV per atom above the lowest.", "r²SCAN can choose the wrong magnetic order, or give one to a crystal that really has none."], "caution": "The crystal's structure or ground state is in some doubt; see the notes after the results.", "structure": {"cell": {"a": 11.224, "b": 4.186, "c": 11.498}, "sites": [["Li", "4c", 0.249, 0.25, 0.2114], ["Sr", "4c", 0.3211, 0.25, 0.4936], ["Ce", "4c", 0.4927, 0.25, 0.819], ["S", "4c", 0.0497, 0.25, 0.1448], ["S", "4c", 0.2263, 0.25, 0.8029], ["S", "4c", 0.3853, 0.25, 0.0566]], "relaxed_in": "r²SCAN", "starting_structure": "a calculated one from the Open Quantum Materials Database"}, "values": {"sites": {"Li": {"Vzz_1e21_V_per_m2": 0.073, "asymmetry": 0.5, "Vzz_axis": "at 52° to its shortest bond (to S)", "isotope": "7Li", "quadrupole_coupling_size_MHz": 0.071, "highest_NQR_line_MHz": 0.037}, "Sr": {"Vzz_1e21_V_per_m2": -1.44, "asymmetry": 0.23, "isotope": "87Sr", "quadrupole_coupling_size_MHz": 10.6, "highest_NQR_line_MHz": 1.76}, "Ce": {"Vzz_1e21_V_per_m2": null}, "S1": {"Vzz_1e21_V_per_m2": -1.58, "asymmetry": 0.52, "isotope": "33S", "quadrupole_coupling_size_MHz": 2.65, "highest_NQR_line_MHz": 1.38}, "S2": {"Vzz_1e21_V_per_m2": -0.9, "asymmetry": 0.47, "isotope": "33S", "quadrupole_coupling_size_MHz": 1.5, "highest_NQR_line_MHz": 0.779}, "S3": {"Vzz_1e21_V_per_m2": -1.0, "asymmetry": 0.57, "isotope": "33S", "quadrupole_coupling_size_MHz": 1.68, "highest_NQR_line_MHz": 0.885}}}, "ground_state": {"method": "r²SCAN", "program": "dft", "energy_above_hull_meV_per_atom": 0, "magnetic_order": "antiferromagnetic", "kind_of_order_is_decided_in_this_method": false}, "notes_on_the_results": {"notes": ["In 10²¹ V/m², Vzz comes out as −2.86 (asymmetry 0.13) at Ce. That isn't given as a value, since the f shell may be partly filled, and this calculation can't be relied on for which of its orbitals are filled.", "The remaining notes are on the crystal's structure and ground state.", "The magnetic order is undecided, since the states that were compared may fill their orbitals differently.", "Beside the open 4f shell of trivalent Ce, the gap in r²SCAN usually opens at the 4f levels, and one of this size was typically a third of HSE06's in our tests."]}, "run_times": {"this_property": ["r²SCAN single point with electric field gradients (48 atoms, 48 k-points, spin-polarised): 7.6 min on 16 vCPUs (Intel Xeon)."]}}